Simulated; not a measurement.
{"series": "Exchange of hydroxide, oxide or water for C₂H₅NO₂, to give M(V) with 2 × glycinate, at a net charge of 0", "what_changes": "the element M", "about": "These values are gathered from the members' own records, and the series may have further members that aren't given here. A pair of members is compared in the methods that have both. The methods disagree on it if two put it in opposite orders, each by more than any stated margin, and it's otherwise too close to tell if one is within that margin. Signs are counted likewise. A percentage is null where the mean size is within the margin. Agreement between methods doesn't show that they're right.", "quantities": [{"quantity": "log₁₀ K of exchange, with 12 outer waters", "methods_and_checks": ["Single points in def2-TZVPD and SMD water, with any CCSD(T) in a local approximation (DLPNO) and near its basis limit, on B3LYP-D4's structures and vibrations of the lowest forms that a learned potential proposed, at 25 °C. Any CCSD(T) has ωB97M-V's outer waters. All methods share their arrangements, which scatter by about 6 kJ/mol a solute, so small differences between members may be chance. We found too few measured constants of this sort to check it. As a rough guide, this is the check of our binding constants. Against 553 binding constants that were measured, or follow from measured constants, ωB97M-V's values with 12 outer waters were 2.5 powers of ten off on average (50% of their mean size), with a mean error of +1.8.", "The local approximation can err more for a metal's oxo ions than for other species. On seven such reactions it was within 0.04 eV of canonical CCSD(T) for four, and off by 1.0, 2.2 and 2.3 powers of ten for the rest, the last being for HMnO₄'s pKa with no outer waters, which it puts at −2.0 against the canonical −4.3 (about 50% off)."], "members": [{"member": "Nb", "note": "[NbO(C₂H₄NO₂)(OH)₂(H₂O)] + C₂H₅NO₂ ⇌ [NbO(C₂H₄NO₂)(C₂H₅NO₂)(OH)₂] + H₂O.", "ωB97M-V": 2.3, "PBE0-D3(BJ)": 0.5, "r²SCAN-D4": 1.3, "CCSD(T)": 2.8}, {"member": "Ta", "note": "[TaO(C₂H₄NO₂)(OH)₂(H₂O)] + C₂H₅NO₂ ⇌ [TaO(C₂H₄NO₂)₂(OH)(H₂O)] + H₂O.", "ωB97M-V": 0.3, "PBE0-D3(BJ)": -0.4, "r²SCAN-D4": -1.8, "CCSD(T)": 0.3}], "agreement": {"margin": 0.5, "all methods": {"on_each_member's_sign": {"agree": 0, "disagree": 0, "too_close_to_tell": 2}, "on_each_pair's_order": {"agree": 1, "disagree": 0}}, "PBE0-D3(BJ) against ωB97M-V": {"on_each_member's_sign": {"agree": 0, "disagree": 0, "too_close_to_tell": 2}, "on_each_pair's_order": {"agree": 1, "disagree": 0}, "mean_difference": -1.25, "mean_absolute_difference_as_percent_of_the_mean_size": 96.2, "mean_absolute_difference_in_changes_between_members_as_percent_of_their_mean_size": 55.0}, "r²SCAN-D4 against ωB97M-V": {"on_each_member's_sign": {"agree": 1, "disagree": 0, "too_close_to_tell": 1}, "on_each_pair's_order": {"agree": 1, "disagree": 0}, "mean_difference": -1.55, "mean_absolute_difference_as_percent_of_the_mean_size": 119.2, "mean_absolute_difference_in_changes_between_members_as_percent_of_their_mean_size": 55.0}, "CCSD(T) against ωB97M-V": {"on_each_member's_sign": {"agree": 1, "disagree": 0, "too_close_to_tell": 1}, "on_each_pair's_order": {"agree": 1, "disagree": 0}, "mean_difference": 0.25, "mean_absolute_difference_as_percent_of_the_mean_size": 19.2, "mean_absolute_difference_in_changes_between_members_as_percent_of_their_mean_size": 25.0}}}, {"quantity": "log₁₀ K of exchange, with no outer waters", "methods_and_checks": ["Single points in def2-TZVPD and SMD water, with any CCSD(T) in a local approximation (DLPNO) and near its basis limit, on B3LYP-D4's structures and vibrations of the lowest forms that a learned potential proposed, at 25 °C. Each species' form was chosen by ωB97M-V, allowing for outer waters, and so needn't be its lowest without them, or in another method. We found too few measured constants of this sort to check it. As a rough guide, this is the check of our binding constants. Against 553 binding constants that were measured, or follow from measured constants, ωB97M-V's values with no outer waters were 9.3 powers of ten off on average (185% of their mean size), with a mean error of +9.3.", "The local approximation can err more for a metal's oxo ions than for other species. On seven such reactions it was within 0.04 eV of canonical CCSD(T) for four, and off by 1.0, 2.2 and 2.3 powers of ten for the rest, the last being for HMnO₄'s pKa with no outer waters, which it puts at −2.0 against the canonical −4.3 (about 50% off)."], "members": [{"member": "Nb", "note": "[NbO(C₂H₄NO₂)(OH)₂(H₂O)] + C₂H₅NO₂ ⇌ [NbO(C₂H₄NO₂)(C₂H₅NO₂)(OH)₂] + H₂O.", "ωB97M-V": 1.0, "PBE0-D3(BJ)": 1.5, "r²SCAN-D4": 1.4, "LC-ωPBE-D3(BJ)": 1.4, "CCSD(T)": 1.4}, {"member": "Ta", "note": "[TaO(C₂H₄NO₂)(OH)₂(H₂O)] + C₂H₅NO₂ ⇌ [TaO(C₂H₄NO₂)₂(OH)(H₂O)] + H₂O.", "ωB97M-V": 2.4, "PBE0-D3(BJ)": 1.7, "r²SCAN-D4": 1.2, "LC-ωPBE-D3(BJ)": 2.5, "CCSD(T)": 2.4}], "agreement": {"margin": 0.5, "all methods": {"on_each_member's_sign": {"agree": 2, "disagree": 0}, "on_each_pair's_order": {"agree": 0, "disagree": 0, "too_close_to_tell": 1}}, "PBE0-D3(BJ) against ωB97M-V": {"on_each_member's_sign": {"agree": 2, "disagree": 0}, "on_each_pair's_order": {"agree": 0, "disagree": 0, "too_close_to_tell": 1}, "mean_difference": -0.1, "mean_absolute_difference_as_percent_of_the_mean_size": 35.3, "mean_absolute_difference_in_changes_between_members_as_percent_of_their_mean_size": 85.7}, "r²SCAN-D4 against ωB97M-V": {"on_each_member's_sign": {"agree": 2, "disagree": 0}, "on_each_pair's_order": {"agree": 0, "disagree": 0, "too_close_to_tell": 1}, "mean_difference": -0.4, "mean_absolute_difference_as_percent_of_the_mean_size": 47.1, "mean_absolute_difference_in_changes_between_members_as_percent_of_their_mean_size": 114.3}, "LC-ωPBE-D3(BJ) against ωB97M-V": {"on_each_member's_sign": {"agree": 2, "disagree": 0}, "on_each_pair's_order": {"agree": 1, "disagree": 0}, "mean_difference": 0.25, "mean_absolute_difference_as_percent_of_the_mean_size": 14.7, "mean_absolute_difference_in_changes_between_members_as_percent_of_their_mean_size": 21.4}, "CCSD(T) against ωB97M-V": {"on_each_member's_sign": {"agree": 2, "disagree": 0}, "on_each_pair's_order": {"agree": 1, "disagree": 0}, "mean_difference": 0.2, "mean_absolute_difference_as_percent_of_the_mean_size": 11.8, "mean_absolute_difference_in_changes_between_members_as_percent_of_their_mean_size": 28.6}}}, {"quantity": "the product's shortest bond from the centre to that ligand, in Å", "methods_and_checks": ["B3LYP-D4 in C-PCM water, with no outer waters. Each species' form was chosen by ωB97M-V, allowing for outer waters, and so needn't be its lowest without them, or in another method."], "members": [{"member": "Nb", "note": "In [NbO(C₂H₄NO₂)(C₂H₅NO₂)(OH)₂].", "B3LYP-D4": 2.098}, {"member": "Ta", "note": "In [TaO(C₂H₄NO₂)₂(OH)(H₂O)].", "B3LYP-D4": 2.119}]}]}